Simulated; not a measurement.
{"material": "amorphous Ge₄₇As₈Se₄₅", "nominal_atomic_percent": {"As": 8.0, "Ge": 47.0, "Se": 45.0}, "how_its_cells_were_made": "A learned potential (a NEP) cooled 6 melts of about 100 atoms (starting temperature 1200 K) at 0.7 K/ps, under 0.3 GPa, and another, PET-MAD, annealed them. VASP, in r²SCAN+rVV10 without spin, then relaxed each glass's atoms and volume at 0 K. The melts were cooled under a load, which was chosen to bring six trial glasses near their measured densities. So fast a quench leaves more disorder than a real glass has, and the composition may really crystallise or unmix.", "cell": "Number 2 of 6. One cell's values scatter about the glass's.", "atoms_in_the_cell": {"As": 8, "Ge": 47, "Se": 45}, "structure": {"method": "A learned potential's quench, last relaxed in r²SCAN+rVV10 by our DFT code.", "cubic_cell_side_angstrom": 13.684, "positions_angstrom": {"As": [[12.91, 5.76, 5.92], [10.47, 8.49, 7.7], [0.96, 4.7, 9.83], [0.62, 7.53, 4.89], [6.72, 10.85, 6.0], [3.93, 3.61, 0.85], [1.47, 4.72, 6.53], [10.46, 8.51, 5.28]], "Ge": [[11.55, 3.62, 2.56], [8.09, 7.42, 8.01], [2.42, 12.18, 11.39], [8.99, 10.65, 2.96], [7.57, 5.97, 5.96], [7.73, 12.95, 8.38], [9.51, 2.64, 13.12], [2.49, 3.05, 10.67], [0.57, 2.25, 4.1], [6.19, 9.11, 7.67], [0.48, 6.38, 11.76], [9.54, 8.52, 12.52], [9.21, 4.88, 0.82], [1.12, 2.35, 7.39], [4.09, 4.33, 12.2], [12.56, 3.53, 9.84], [11.23, 0.08, 10.38], [12.38, 6.9, 8.02], [4.78, 1.26, 0.15], [1.69, 2.95, 0.39], [7.23, 2.43, 5.56], [8.56, 10.86, 11.94], [12.44, 0.01, 0.9], [7.0, 3.1, 9.03], [7.02, 0.3, 2.84], [4.32, 7.63, 6.83], [4.73, 10.7, 8.99], [6.96, 8.49, 0.58], [12.49, 10.82, 12.19], [12.6, 10.58, 2.66], [12.78, 6.01, 1.78], [1.92, 8.28, 6.87], [0.14, 10.18, 0.56], [2.06, 10.64, 6.12], [8.39, 7.32, 10.49], [4.0, 7.2, 9.93], [4.15, 3.3, 6.0], [4.49, 10.87, 0.39], [5.69, 9.7, 4.09], [11.04, 10.84, 8.7], [5.27, 5.4, 6.87], [4.41, 11.42, 2.84], [9.12, 10.61, 5.43], [7.82, 0.91, 12.18], [6.43, 12.31, 12.43], [6.28, 5.54, 12.21], [12.73, 9.47, 4.92]], "Se": [[11.99, 2.47, 4.64], [4.54, 8.51, 0.97], [0.1, 12.01, 10.6], [5.77, 2.11, 11.59], [1.5, 0.76, 5.66], [6.99, 1.97, 1.18], [11.73, 2.25, 11.77], [9.39, 4.56, 3.17], [7.6, 8.62, 3.09], [5.73, 1.58, 7.2], [1.77, 4.31, 4.1], [4.35, 7.79, 4.43], [10.63, 9.47, 1.71], [0.7, 7.94, 0.72], [12.55, 1.87, 8.13], [5.06, 4.85, 9.23], [1.53, 1.48, 12.21], [6.93, 5.88, 0.89], [12.0, 12.8, 3.16], [4.83, 13.65, 3.65], [10.51, 1.54, 1.4], [3.18, 9.82, 10.53], [0.55, 8.21, 8.87], [5.75, 3.45, 4.06], [3.59, 12.04, 7.3], [13.66, 4.53, 13.57], [10.24, 12.25, 6.68], [2.98, 6.55, 12.14], [8.89, 1.01, 9.81], [2.18, 11.21, 3.76], [8.61, 3.88, 6.92], [8.3, 4.92, 11.12], [11.12, 5.41, 9.44], [5.66, 12.69, 10.02], [11.61, 8.9, 11.15], [0.94, 1.25, 1.95], [10.55, 12.35, 12.56], [13.4, 11.25, 6.36], [2.83, 1.55, 8.86], [8.62, 10.82, 9.52], [10.96, 6.31, 0.07], [6.1, 7.84, 11.35], [2.07, 11.65, 0.16], [7.79, 12.12, 1.52], [8.59, 0.76, 4.54]]}}, "density": {"method": "The volume that VASP's r²SCAN+rVV10 gave after the learned potential's quench.", "known_error": "It was about 4% under the measured density in 32 chalcogenide glasses and films.", "g_per_cm3": 4.9}, "thermal_conductivity": {"method": "Calculated by the harmonic theory of Allen and Feldman, in r²SCAN+rVV10 without spin, by our plane-wave PAW DFT code. That relaxed the cell's atoms again at its volume, to 0.003 eV/Å, and found its force constants by perturbation theory, at 300 eV and Γ. They were interpolated to 4×4×4 wavevectors, with the long-ranged forces of the Born charges. A mode's diffusivity sums its couplings to the others by the heat flux, and we gave that sum's delta function a Gaussian's standard deviation of 0.43 meV, which is four spacings of the lower half of the modes. The modes have Bose–Einstein statistics, and the structure is frozen at every temperature. Anharmonicity, the long free paths of sound waves, any electrons' heat and a film's interfaces are left out.", "known_error": "It usually reads low, and it failed its check on changes. For about 35 chalcogenide glasses and films at room temperature, it gave a median of about 0.75 of the measured value, and 0.6 to 1.15 for eight in ten. Most bulk selenides read about 0.7, as did Ge₂Sb₂Te₅, the best-measured film, while one laboratory's films and two Te-rich glasses mostly read high. It followed the changes among bulk Ge–Ga–Se glasses, but among like tellurides it did worse than assuming none. Other temperatures are unchecked, and many such glasses soften or crystallise below 600 K.", "at_300_k_w_per_m_k": 0.226, "along_x_y_and_z_at_300_k_w_per_m_k": [0.24, 0.219, 0.22], "by_temperature_w_per_m_k": {"100 K": 0.198, "150 K": 0.214, "200 K": 0.221, "250 K": 0.224, "300 K": 0.226, "400 K": 0.228, "500 K": 0.229, "600 K": 0.23}}, "dielectric_response": {"method": "Perturbation theory in r²SCAN+rVV10 by our DFT code, on one shifted k-point, with the ions' part from the harmonic modes at Γ. One soft mode can dominate that part in a cell.", "known_error": "These weren't checked against measurements, and defect levels in a quenched cell's gap can inflate them. In 99 chalcogenide cells the electronic constant was a median 6% above that of a method in VASP, and the static one 9%. In this cell, the program warned that the k-points may be too few for this response.", "electronic_dielectric_constant": 13.4, "static_dielectric_constant": 24.0, "mean_born_charges_e": {"As": -0.59, "Ge": 2.1, "Se": -2.08}}, "run_times": ["r²SCAN+rVV10 relaxation, perturbation theory with a field and Allen–Feldman sums in our DFT code (100 atoms): 955 s on 16 vCPUs (AMD EPYC)."]}